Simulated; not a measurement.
{"property": "formation energy and charge levels of a defect in a 2D semiconductor or insulator", "host": "monolayer HfSe₂ (1T)", "formula": "HfSe2", "defect": "an adatom of Sn", "symbol": "Sn_ad", "series": ["Adatoms on monolayer HfSe₂, with what is put in changing", "Monolayers with Sn as an adatom, with the host changing"], "method": "Plane-wave PAW DFT in our DFT code, on a free-standing monolayer that repeats only in its plane, with no symmetry and no vibrations. r²SCAN+rVV10 made 97 rough relaxations in a cell of 36 sites at one k-point, from different sites, remade bonds, random moves and net spins, and from the lowest neutral shapes among 120 relaxations in a learned potential. The search had no starts from the learned potential PET-MAD. In 3,051 other cases its starts gave a neutral form over 0.1 eV (4% of a typical gap) below the other first starts' in 1.0%, and such a form of another defect in 2.4%. That test covered only neutral states. r²SCAN+rVV10 relaxed the lowest few at each charge in the main cell of 108 sites at Γ, and HSE06, which has no dispersion here, relaxed the lowest few of those, and each charge's shape at the next. r²SCAN+rVV10 also tried HSE06's lowest. rev-vdW-DF2 relaxed only r²SCAN+rVV10's lowest, or failing that HSE06's. Each of these three functionals has its own lattice, which is held. Forces were brought under 0.025 eV/Å. The charges from −2 to +2 were tried. The screened hybrid is a single point on HSE06's structure. It is r²SCAN with a share of exact exchange that follows the sheet's calculated screening, from 8% at short range to 100% at long range. Spin–orbit coupling is only in the values that name it, which are single points with any moment along the normal. Each listed charge's lowest state in the main cell was tested by our DFT code's search for lower electronic states. A charged cell is corrected to a lone defect by our own form of the dielectric-slab correction (after Komsa and others, Phys. Rev. X 4, 031044), with r²SCAN+rVV10's static polarisabilities and the far atoms' potentials.", "lab_check_and_known_error": "This kind missed its lab check for levels, sites and ionisation energies, and passed it for the type of doping. The levels were measured by tunnelling in Mo and W dichalcogenides on substrates, while these sheets are free, and are themselves uncertain by 0.1 to 0.35 eV. With spin–orbit shifts added, HSE06's one-electron levels missed 21 measured depths by 0.30 eV on average (14% of the gap, against a mark of 10%), mostly by being shallower, and ordered 87% of clearly different pairs rightly. Its charge transition levels missed 12 by 0.29 eV (15%), the screened hybrid's by 0.27 (14%), and both ordered only 55% rightly. HSE06 had the measured type of doping in 24 of 26 cases, and the site, shape or spin in 10 of 14, some of them measured on thicker crystals, and two hosts' ionisation energies missed by 3% on average. Before doubtful measurements were set aside those were 25 of 29, 10 of 15 and, for three hosts, 6%. No formation energy was checked against a measurement. In r²SCAN+rVV10, and mostly in Mo and W dichalcogenides, a cell about twice as large moved formation energies and levels by 0.02 eV on average (under 1% of the mean energy or gap), though a shallow carrier's can move by 0.2. In that functional VASP repeated 49 formation energies to 0.02 eV on average (0.7% of their mean size), and 99 levels to under 0.01 eV (0.3% of the gap). In 59 cases from across this kind, a search with three times the starts found an HSE06 state that was over 0.1 eV lower (4% of a typical gap) at 10 of 195 charges, by up to 0.85 eV, though at none in a Mo or W dichalcogenide.", "definitions": "A defect counts as named while its guests stay near their sites and no other atom leaves its own by most of a bond. Other defects of the same atoms, such as swaps, weren't searched in full. Charge transition levels are thermodynamic, between the lowest shapes and spins found at each charge, and include the weakly screened energy of charging a sheet in vacuum. Of the band gaps, only the screened hybrid's and G₀W₀'s have that energy too, so a level just beyond another method's edge (a negative depth) can be inside a free sheet's gap. The screened hybrid's depths can be a few tenths of an eV too large, as its gap is mostly wider than G₀W₀'s and lacks spin–orbit coupling. A substrate or a dielectric would narrow the gap, and make donors and acceptors shallower. A carrier spreads over the cell if its mean weight on the outer half of the atoms is over 60% of that on all. A charge that is only such a carrier isn't counted, and a method that doesn't hold a charge has no value for its levels. A defect that is positive at mid-gap acts as a donor, and one that is negative as an acceptor, while a neutral one may still be a deep trap. There two charges are given where a level lies within 0.1 eV, and a neutral defect's spread carrier counts as given up. The screening length is 2π times the in-plane polarisability. One-electron levels are Kohn–Sham eigenvalues above that method's valence band, aligned by the far atoms with no charge correction. They're among the ten bands on either side of the last filled one, less those that spread over the cell. Without spin or spin–orbit coupling each holds two electrons. HSE06's solid reservoirs have r²SCAN+rVV10's cells, which are scaled to its own minimum unless they hold layers, chains or molecules. In a limit that is rich in one of the host's elements, the monolayer sets the other's, and no further compound is considered. A method in which the monolayer is unstable against its elements has no such limits. Heights count from the bent sheet, and nearest atoms are in Å from the defect's middle, with z along the normal. Moments are Hirshfeld's. A small v is a vacancy.", "notes": ["Sn_ad(0) is counted, in r²SCAN+rVV10 and the runs that start from it, with a net spin of 2 μB.", "Sn_ad(0) has another spin within 0.05 eV in HSE06, so its spin is undecided.", "At the charge -2, HSE06 didn't hold a further electron at the defect."], "host_values": {"lattice_constants_Å": {"HSE06": [3.771], "r²SCAN+rVV10": [3.755], "rev-vdW-DF2": [3.75]}, "bonds_in_HSE06_Å": {"Hf–Se": [2.68]}, "band_gap_eV": {"HSE06": 1.36, "screened hybrid": 2.06, "r²SCAN+rVV10": 0.95, "rev-vdW-DF2": 0.57, "r²SCAN+rVV10 with spin–orbit coupling": 0.78, "G₀W₀ from r²SCAN, on HSE06's structure": 2.03}, "valence_band_from_the_vacuum_eV": {"HSE06": -6.14, "screened hybrid": -6.49, "r²SCAN+rVV10": -5.9, "rev-vdW-DF2": -5.69, "r²SCAN+rVV10 with spin–orbit coupling": -5.71}, "static_screening_length_in_r²SCAN+rVV10_Å": 133.8, "formation_energy_eV_per_formula_unit": {"HSE06": -4.65, "r²SCAN+rVV10": -4.4, "rev-vdW-DF2": -3.82}}, "formation_energy_when_neutral_eV": {"caution": "Some of these results are doubtful; see the notes after them.", "from α-Sn": {"HSE06": 1.58, "r²SCAN+rVV10": 1.44, "rev-vdW-DF2": 0.93}, "notes_on_the_results": {"caution": ["The defect overlaps its images, so this value depends on the cell's size. In r²SCAN+rVV10 it moves by +0.16 eV from Γ to the zone's boundary. In r²SCAN+rVV10 and rev-vdW-DF2 a carrier spreads over the cell, unlike in HSE06. At the charge 0, r²SCAN+rVV10 has another shape or spin than HSE06, and rev-vdW-DF2 starts from that."]}}, "energy_released_as_the_free_neutral_atom_joins_the_sheet_eV": {"HSE06": 1.58, "r²SCAN+rVV10": 2.02, "rev-vdW-DF2": 2.36}, "charge_with_the_Fermi_level_at_mid_gap": {"HSE06": "+2 or +1", "screened hybrid": "+2 or +1", "r²SCAN+rVV10": "+2 or +1", "rev-vdW-DF2": "+1"}, "charges_stable_within_the_gap": {"HSE06": [2, 1, 0], "screened hybrid": [2, 1, 0, -1]}, "charge_transition_levels": [{"transition": "(+2/+1)", "caution": "Some of these results are doubtful; see the notes after them.", "from_the_vacuum_eV": {"HSE06": -5.36, "screened hybrid": -5.37, "r²SCAN+rVV10": -5.48, "rev-vdW-DF2": -5.64, "r²SCAN+rVV10 with spin–orbit coupling": -5.47}, "above_the_valence_band_eV": {"HSE06": 0.78, "screened hybrid": 1.12, "r²SCAN+rVV10": 0.41, "rev-vdW-DF2": 0.05, "r²SCAN+rVV10 with spin–orbit coupling": 0.24}, "below_the_conduction_band_eV": {"HSE06": 0.58, "screened hybrid": 0.93, "r²SCAN+rVV10": 0.54, "rev-vdW-DF2": 0.52, "r²SCAN+rVV10 with spin–orbit coupling": 0.54}, "notes_on_the_results": {"caution": ["In r²SCAN+rVV10, rev-vdW-DF2 and r²SCAN+rVV10 with spin–orbit coupling a carrier spreads over the cell, unlike in HSE06."]}}, {"transition": "(+1/0)", "caution": "Some of these results are doubtful; see the notes after them.", "from_the_vacuum_eV": {"HSE06": -5.1, "screened hybrid": -5.13, "r²SCAN+rVV10": -5.17, "rev-vdW-DF2": -5.34, "r²SCAN+rVV10 with spin–orbit coupling": -5.16}, "above_the_valence_band_eV": {"HSE06": 1.04, "screened hybrid": 1.36, "r²SCAN+rVV10": 0.72, "rev-vdW-DF2": 0.35, "r²SCAN+rVV10 with spin–orbit coupling": 0.55}, "below_the_conduction_band_eV": {"HSE06": 0.32, "screened hybrid": 0.69, "r²SCAN+rVV10": 0.23, "rev-vdW-DF2": 0.21, "r²SCAN+rVV10 with spin–orbit coupling": 0.23}, "notes_on_the_results": {"caution": ["In r²SCAN+rVV10, rev-vdW-DF2 and r²SCAN+rVV10 with spin–orbit coupling a carrier spreads over the cell, unlike in HSE06. At the charge 0, r²SCAN+rVV10 has another shape or spin than HSE06, and rev-vdW-DF2 starts from that."]}}, {"transition": "(0/-1)", "caution": "Some of these results are doubtful; see the notes after them.", "from_the_vacuum_eV": {"HSE06": -4.69, "screened hybrid": -4.66}, "above_the_valence_band_eV": {"HSE06": 1.45, "screened hybrid": 1.83}, "below_the_conduction_band_eV": {"HSE06": -0.09, "screened hybrid": 0.23}, "notes_on_the_results": {"caution": ["The defect overlaps its images, so this value depends on the cell's size. At the charge 0, r²SCAN+rVV10 has another shape or spin than HSE06, and rev-vdW-DF2 starts from that."]}}], "agreement_of_the_methods": "HSE06, r²SCAN+rVV10 and rev-vdW-DF2 agree on the sign of the formation energy from the elements, and span 0.65 eV, or 41% of the largest. HSE06, screened hybrid, r²SCAN+rVV10 and rev-vdW-DF2 agree on its charge at mid-gap, though a level lies close to there. From the vacuum, the 4 functionals' (+2/+1) levels span 0.28 eV, or 21% of HSE06's gap. From the vacuum, the 4 functionals' (+1/0) levels span 0.24 eV, or 18% of HSE06's gap. From the vacuum, the 2 functionals' (0/-1) levels span 0.03 eV, or 2% of HSE06's gap.", "states": [{"charge": 2, "method": "HSE06", "net_spin_μB": 0, "structure": "One Sn lies 1.70 Å beyond the sheet's outer plane of atoms, in line with a site of Hf along the normal, with 3 Se at 2.75 Å and 1 Hf at 3.50 Å.", "Bader_charges_e": ["Sn +1.09"], "one_electron_levels_in_the_gap_eV": {"HSE06": [], "r²SCAN+rVV10 with spin–orbit coupling": []}, "charge_correction_eV": 2.02, "nearest_atoms": ["Sn 0.00 0.00 3.17", "Se 1.85 -1.08 1.45", "Se -0.01 2.14 1.45", "Se -1.86 -1.08 1.46", "Hf -0.01 -0.01 -0.33"], "next_states_found": [{"higher_by_eV": {"HSE06": 0.14}, "net_spin_μB": 0, "structure": "One Sn lies 1.68 Å beyond the sheet's outer plane of atoms, in line with a site of Se on the sheet's far side along the normal, with 3 Se at 2.74 Å."}]}, {"charge": 1, "method": "HSE06", "net_spin_μB": 1, "structure": "One Sn lies 1.65 Å beyond the sheet's outer plane of atoms, in line with a site of Hf along the normal, with 3 Se at 2.74 Å and 1 Hf at 3.38 Å.", "largest_moments_μB": ["Hf 0.09"], "Bader_charges_e": ["Sn +1.03"], "one_electron_levels_in_the_gap_eV": {"HSE06": ["1.14: up, filled, 58% on Hf, 39% on Se"], "r²SCAN+rVV10 with spin–orbit coupling": []}, "charge_correction_eV": 0.57, "nearest_atoms": ["Sn 0.00 0.00 3.14", "Se 0.00 2.19 1.49", "Se 1.89 -1.09 1.49", "Se -1.89 -1.09 1.49", "Hf 0.00 0.00 -0.24"], "next_states_found": [{"higher_by_eV": {"HSE06": 0.17}, "net_spin_μB": 1, "structure": "One Sn lies 1.64 Å beyond the sheet's outer plane of atoms, in line with a site of Se on the sheet's far side along the normal, with 3 Se at 2.71 (×2) and 2.73 Å."}]}, {"charge": 0, "method": "HSE06", "net_spin_μB": 0, "structure": "One Sn lies 1.58 Å beyond the sheet's outer plane of atoms, in line with a site of Hf along the normal, with 3 Se at 2.78 Å and 1 Hf at 3.07 Å.", "Bader_charges_e": ["Sn +0.78"], "one_electron_levels_in_the_gap_eV": {"HSE06": ["0.94: filled, 51% on Hf, 38% on Se, 11% on Sn"], "r²SCAN+rVV10 with spin–orbit coupling": []}, "nearest_atoms": ["Sn 0.00 0.00 3.17", "Se 0.00 2.33 1.64", "Se 2.02 -1.16 1.64", "Se -2.01 -1.16 1.64", "Hf 0.00 0.00 0.10"], "next_states_found": [{"higher_by_eV": {"HSE06": 0.05}, "net_spin_μB": 2, "structure": "One Sn lies 1.63 Å beyond the sheet's outer plane of atoms, in line with a site of Hf along the normal, with 3 Se at 2.73 Å and 1 Hf at 3.35 Å."}]}, {"charge": -1, "method": "HSE06", "net_spin_μB": 3, "structure": "One Sn lies 1.62 Å beyond the sheet's outer plane of atoms, in line with a site of Hf along the normal, with 3 Se at 2.72 Å and 1 Hf at 3.33 Å.", "largest_moments_μB": ["Hf 0.24", "Hf 0.12", "Hf 0.12", "Hf 0.12", "Hf 0.12", "Hf 0.12", "Hf 0.12"], "Bader_charges_e": ["Sn +0.94"], "one_electron_levels_in_the_gap_eV": {"HSE06": ["1.06: up, filled, 57% on Hf, 39% on Se", "1.16 (×2): up, filled, 61% on Hf, 38% on Se"]}, "charge_correction_eV": 0.31, "nearest_atoms": ["Sn 0.00 0.00 3.12", "Se 0.00 2.20 1.51", "Se 1.90 -1.10 1.51", "Se -1.90 -1.10 1.51", "Hf 0.00 0.00 -0.21"]}], "lowest_neutral_shapes_of_the_search": [{"method": "r²SCAN+rVV10, roughly, in the small cell", "above_the_lowest_eV": 0.0, "net_spin_μB": 0, "structure": "One Sn lies 1.57 Å beyond the sheet's outer plane of atoms, in line with a site of Hf along the normal, with 3 Se at 2.76 and 2.81 (×2) Å and 1 Hf at 3.00 Å."}, {"method": "r²SCAN+rVV10, roughly, in the small cell", "above_the_lowest_eV": 0.14, "net_spin_μB": 2, "structure": "One Sn lies 1.64 Å beyond the sheet's outer plane of atoms, in line with a site of Hf along the normal, with 3 Se at 2.71 and 2.76 (×2) Å and 1 Hf at 3.26 Å."}, {"method": "r²SCAN+rVV10, roughly, in the small cell", "above_the_lowest_eV": 0.4, "net_spin_μB": 0, "structure": "One Sn lies 1.60 Å beyond the sheet's outer plane of atoms, in line with a site of Se on the sheet's far side along the normal, with 3 Se at 2.70 Å."}], "run_times": ["r²SCAN+rVV10 single point in our DFT code (36 atoms): 17 s on 4 vCPUs (AMD EPYC).", "r²SCAN+rVV10 rough relaxations of the search, up to eight in turn, in our DFT code, 21 runs (37 atoms): 40 to 2,604 s each on 4 vCPUs (AMD EPYC 9755).", "relaxations with a learned potential, and not DFT (37 atoms): 8 s on one shared H100.", "r²SCAN+rVV10 single point in our DFT code, 5 runs (108 to 109 atoms): 53 to 311 s each on 16 vCPUs (AMD EPYC, AMD EPYC 9755).", "r²SCAN+rVV10 relaxation in our DFT code, 14 runs (109 atoms): 182 to 966 s each on 16 vCPUs (AMD EPYC 9755, Intel Xeon 6975P-C, Intel Xeon Platinum 8375C).", "HSE06 single point in our DFT code (108 atoms): 14 s on one H200.", "HSE06 relaxation in our DFT code, 10 runs (109 atoms): 14 to 42 s each on one H100.", "HSE06 search for a lower electronic state in our DFT code, 5 runs (109 atoms): 56 to 67 s each on one H100.", "r²SCAN+rVV10 search for a lower electronic state in our DFT code, 4 runs (109 atoms): 657 to 1,298 s each on 16 vCPUs (AMD EPYC 9755).", "screened hybrid single point in our DFT code (108 atoms): 35 s on one H200.", "screened hybrid single point with a search for a lower electronic state in our DFT code, 4 runs (109 atoms): 57 to 204 s each on one H100.", "rev-vdW-DF2 single point in our DFT code (108 atoms): 38 s on 16 vCPUs (AMD EPYC).", "rev-vdW-DF2 relaxation with a search for a lower electronic state in our DFT code, 4 runs (109 atoms): 206 to 600 s each on 16 vCPUs (AMD EPYC 9755).", "r²SCAN+rVV10 spin–orbit single point in our DFT code (108 atoms): 21 s on one H100.", "r²SCAN+rVV10 spin–orbit single point with a search for a lower electronic state in our DFT code, 3 runs (109 atoms): 31 to 59 s each on one H100."]}